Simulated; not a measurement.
{"material": "amorphous Si₀.₆Er₀.₄O₁.₈ on monolayer MoS₂", "family": "amorphous insulators on monolayer channels", "design": {"channel": "MoS2", "host": "Si", "guest": "Er", "share": 0.4, "nitrogen": 0}, "what": "one periodic stack of amorphous Si₀.₆Er₀.₄O₁.₈ and monolayer MoS₂, with two interfaces", "formula": "Er18Mo12H8O85S24Si27", "method": "A stack is periodic, with one perfect trigonal prismatic sheet of 12 formula units between the two faces of a film of the insulator. The film was melted and quenched alone by the learned potential PET-MAD, with every mass set to 25 u, and four hydrogens on each face, which extra anions balance (two H₂O in an oxide). Restraints kept it within 21 Å, the anions apart, and each hydrogen on an anion near its face. That potential, with D3's dispersion, laid the sheet on the film and set the stack's height. Then r²SCAN+rVV10 relaxed its atoms for up to about eight steps at Γ, and r²SCAN at one other k-point lined up the sheet and the film's middle by the potentials at their atoms. The insulator's edges are medians over 6 cells of the glass alone, which PET-MAD quenched and r²SCAN relaxed. They are from PBE0 with 1/ε∞ of exact exchange, in one snapshot of PET-MAD's zero-point and 300 K vibrations. The sheet is cut from the 2H crystal, as r²SCAN+rVV10 relaxes that. Its edges are the free sheet's in HSE06, each moved as spin–orbit coupling moves r²SCAN's. The code is our DFT code, but for the crystal, the spin–orbit shifts and the glass's ε∞, which are VASP's.", "check_against_measurements": {"summary": "This method failed its check, against 20 barriers for holes by photoemission on MoS₂ and WS₂ of one or more layers. A change of insulator was 1.31 eV off (root mean square), where 0.5 was allowed and predicting no change gives 1.28. The values were 1.0 eV off, and the worst, one each of TiO₂ and ZnO, 2.5 eV. Three changes of channel on silica were 0.95 eV off, against 0.57. Six conduction edges by internal photoemission were from 0.4 eV too low to 1.4 eV too high. These figures are from before hydrogen was tethered to the anions in the melt. The channel's gap, which the barrier for electrons subtracts, is unchecked, as are the density, the permittivity and the bonds.", "properties": {}}, "known_limit": "Where our DFT code holds a lanthanide's 4f shell in the core, it uses pslibrary's PAW files with an added f projector. That projector was set by agreement with VASP, so a repeat in VASP isn't wholly independent.", "caveats": ["The barriers rest on the dipoles of the film's faces, which the potential and the assumed amount of hydrogen set, and the standard errors leave that out. The potential feels no long-range field, and nothing keeps a film unpolarised. So a stack's barriers are for the film's middle, between faces whose own can differ by 2 eV. An insulator that is grown on a sheet may meet it quite differently, and its screening of the sheet's gap isn't included.", "A stack has a gap if r²SCAN gives it over 0.3 eV at its one k-point. The others are averaged in, and the mean is unsound if they are the majority.", "The learned potential treated Er as Y. DFT has Er with its 4f shell in the core, so the edges leave out any 4f levels.", "By our own rule, a cell is partly crystallised if its cations' strongest Bragg peak is over half a perfect crystal's. Glassy ones have 0.15 to 0.4 of it, and some lie between.", "The hybrid's gaps of these glasses can miss those of real films by about 2 eV either way. Silica's is 9.9 eV against a measured 8.9 (Afanas'ev and Stesmans, 2000).", "The quick quench leaves defects in some films, such as molecules of water, or silicon with under four anions."], "against_photoemission": "This very pair wasn't compared. In the check's SiO₂ on monolayer MoS₂, the insulator's conduction edge over the channel's valence edge is 1.41 eV above one group's measured value. In the check's SiO₂ on multilayer MoS₂, the insulator's conduction edge over the channel's valence edge is 0.97 eV above one group's measured value. This design may miss by another amount.", "this_stack": {"electron_barrier_ev": 3.568, "hole_barrier_ev": 1.825, "r2scan_gap_at_one_k_point_ev": 2.116}, "mean_of_all_stacks": {"electron_barrier_ev": 2.785, "hole_barrier_ev": 2.605, "percent_with_a_gap": 100.0}, "partly_crystallised": false, "strongest_bragg_peak_of_the_cations": 0.199, "closest_pair_across_without_hydrogen": {"atoms": "S–O", "angstrom": 2.99}, "hydrogens_on_no_anion": 0, "oxygens_with_two_or_more_hydrogens": 1, "silicons_with_under_four_anions": 0, "quench_ps": 13.8, "structure_from_learned_potential": {"lattice_angstrom": [[11.0, 0.0, 0.0], [-5.5, 9.526, 0.0], [0.0, 0.0, 26.361]], "sites_fractional": [["Mo", 0.1541, 0.6682, 0.0502], ["S", 0.821, 0.3335, 0.9915], ["S", 0.8213, 0.3358, 0.1094], ["Mo", 0.3214, 0.0018, 0.0505], ["S", 0.9885, 0.6675, 0.9906], ["S", 0.9871, 0.668, 0.1088], ["Mo", 0.1538, 0.1671, 0.0501], ["S", 0.8213, 0.8349, 0.9909], ["S", 0.8211, 0.8334, 0.1067], ["Mo", 0.3224, 0.5022, 0.0501], ["S", 0.9857, 0.1663, 0.9922], ["S", 0.9876, 0.1676, 0.1096], ["Mo", 0.4886, 0.8344, 0.0506], ["S", 0.1541, 0.5004, 0.9916], ["S", 0.1548, 0.5022, 0.1092], ["Mo", 0.4899, 0.3351, 0.0504], ["S", 0.1562, 0.0026, 0.991], ["S", 0.1539, 0.0009, 0.109], ["Mo", 0.6535, 0.666, 0.0495], ["S", 0.3223, 0.3347, 0.9915], ["S", 0.3228, 0.3351, 0.1084], ["Mo", 0.8202, 0.0014, 0.0504], ["S", 0.4879, 0.6683, 0.991], ["S", 0.489, 0.668, 0.1092], ["Mo", 0.6541, 0.1671, 0.0507], ["S", 0.322, 0.8352, 0.9917], ["S", 0.3209, 0.8348, 0.1096], ["Mo", 0.821, 0.5016, 0.0498], ["S", 0.4881, 0.1679, 0.9916], ["S", 0.4879, 0.1683, 0.1098], ["Mo", 0.9893, 0.8343, 0.0493], ["S", 0.6543, 0.5002, 0.9907], ["S", 0.6556, 0.502, 0.1092], ["Mo", 0.9872, 0.3336, 0.0506], ["S", 0.654, 0.0008, 0.9915], ["S", 0.6545, 0.0009, 0.1098], ["O", 0.3997, 0.6967, 0.7798], ["Er", 0.7661, 0.5042, 0.781], ["O", 0.5552, 0.97, 0.7911], ["O", 0.5823, 0.0984, 0.6812], ["Er", 0.6852, 0.5202, 0.393], ["O", 0.9174, 0.1363, 0.677], ["Si", 0.4024, 0.8522, 0.7734], ["Si", 0.9364, 0.9595, 0.3641], ["O", 0.3361, 0.7345, 0.2928], ["O", 0.9131, 0.0082, 0.7772], ["O", 0.9082, 0.4324, 0.3068], ["O", 0.0879, 0.0048, 0.3886], ["O", 0.9271, 0.2538, 0.8013], ["O", 0.6066, 0.804, 0.3173], ["Er", 0.2607, 0.8895, 0.2657], ["Er", 0.6143, 0.3293, 0.2706], ["Er", 0.3487, 0.4195, 0.2883], ["O", 0.8771, 0.4864, 0.5774], ["Si", 0.0262, 0.4094, 0.777], ["O", 0.5552, 0.6033, 0.43], ["O", 0.1276, 0.1897, 0.4644], ["O", 0.9353, 0.769, 0.7691], ["O", 0.3499, 0.5286, 0.5715], ["O", 0.5444, 0.9041, 0.235], ["O", 0.2866, 0.6478, 0.875], ["Er", 0.1375, 0.2808, 0.3929], ["Er", 0.7461, 0.0967, 0.7547], ["O", 0.4321, 0.3165, 0.2344], ["O", 0.7892, 0.5433, 0.2478], ["O", 0.8021, 0.8423, 0.3944], ["Er", 0.3379, 0.8977, 0.4266], ["O", 0.6054, 0.5608, 0.5338], ["Si", 0.0597, 0.1037, 0.5151], ["O", 0.9609, 0.9238, 0.5063], ["Si", 0.0155, 0.8068, 0.4959], ["O", 0.0505, 0.4142, 0.4118], ["Si", 0.5964, 0.2069, 0.5004], ["O", 0.3674, 0.1388, 0.4075], ["O", 0.3507, 0.9706, 0.6234], ["Si", 0.9959, 0.9779, 0.2484], ["Er", 0.7284, 0.7722, 0.4796], ["O", 0.5818, 0.7709, 0.5497], ["O", 0.5466, 0.5275, 0.7514], ["O", 0.5804, 0.3993, 0.8273], ["O", 0.5491, 0.2547, 0.5509], ["Si", 0.9069, 0.5756, 0.2913], ["Si", 0.8374, 0.9638, 0.6702], ["O", 0.117, 0.3532, 0.6238], ["Er", 0.1457, 0.5647, 0.3365], ["O", 0.2921, 0.5524, 0.4617], ["Si", 0.4493, 0.9476, 0.6607], ["O", 0.2026, 0.3605, 0.215], ["O", 0.7392, 0.9832, 0.4682], ["O", 0.3151, 0.2851, 0.786], ["O", 0.7248, 0.2068, 0.231], ["O", 0.6888, 0.2807, 0.7503], ["O", 0.4676, 0.7846, 0.4143], ["Si", 0.4704, 0.4322, 0.8016], ["O", 0.1748, 0.4525, 0.8066], ["O", 0.634, 0.3693, 0.6662], ["O", 0.1417, 0.9846, 0.2384], ["O", 0.8604, 0.8421, 0.2192], ["O", 0.5194, 0.8633, 0.6316], ["O", 0.0516, 0.3781, 0.7182], ["O", 0.6929, 0.0757, 0.3108], ["O", 0.5519, 0.064, 0.3983], ["O", 0.8642, 0.5997, 0.8571], ["O", 0.2621, 0.2123, 0.334], ["O", 0.6764, 0.0411, 0.5602], ["Si", 0.2358, 0.5193, 0.6143], ["Si", 0.6082, 0.0635, 0.2586], ["O", 0.944, 0.911, 0.6873], ["O", 0.4881, 0.6318, 0.2469], ["O", 0.2726, 0.8418, 0.8029], ["Er", 0.711, 0.6905, 0.283], ["O", 0.0859, 0.9749, 0.8604], ["Si", 0.6394, 0.9013, 0.5896], ["Si", 0.489, 0.765, 0.2732], ["Si", 0.3225, 0.5824, 0.8256], ["O", 0.5678, 0.495, 0.3196], ["Si", 0.1397, 0.5442, 0.4499], ["O", 0.1512, 0.0301, 0.7552], ["Er", 0.3123, 0.0376, 0.5521], ["O", 0.9236, 0.1024, 0.361], ["O", 0.1724, 0.1164, 0.5563], ["O", 0.4114, 0.1833, 0.716], ["O", 0.2606, 0.9461, 0.3439], ["Si", 0.4167, 0.6172, 0.4174], ["Si", 0.9773, 0.9229, 0.7482], ["O", 0.5798, 0.6054, 0.628], ["O", 0.0417, 0.7446, 0.5498], ["O", 0.9892, 0.1179, 0.2402], ["O", 0.9818, 0.5264, 0.7824], ["Si", 0.245, 0.077, 0.3633], ["Si", 0.5195, 0.6058, 0.5718], ["Si", 0.5376, 0.2007, 0.3995], ["O", 0.4644, 0.0474, 0.4929], ["Si", 0.7854, 0.1021, 0.5116], ["O", 0.4191, 0.5155, 0.8397], ["Er", 0.0691, 0.7716, 0.83], ["O", 0.8773, 0.6894, 0.4655], ["O", 0.6164, 0.3086, 0.3548], ["Si", 0.0751, 0.2795, 0.6784], ["Si", 0.0306, 0.5888, 0.5567], ["Si", 0.5797, 0.2394, 0.7032], ["O", 0.1564, 0.6007, 0.5929], ["O", 0.7008, 0.9002, 0.7067], ["O", 0.1194, 0.254, 0.899], ["O", 0.7835, 0.9173, 0.6128], ["O", 0.7532, 0.2258, 0.4954], ["O", 0.3337, 0.522, 0.368], ["O", 0.8501, 0.6308, 0.3387], ["O", 0.1752, 0.6771, 0.4125], ["O", 0.1931, 0.2391, 0.6973], ["Er", 0.6763, 0.4544, 0.5923], ["Si", 0.2732, 0.1834, 0.7346], ["Er", 0.5136, 0.6704, 0.6998], ["O", 0.0707, 0.685, 0.2807], ["O", 0.385, 0.8535, 0.7114], ["O", 0.4735, 0.0849, 0.2663], ["Er", 0.6715, 0.9584, 0.3817], ["O", 0.3158, 0.5788, 0.6667], ["O", 0.9397, 0.1445, 0.5324], ["Er", 0.0851, 0.1725, 0.8268], ["O", 0.0608, 0.5443, 0.5008], ["O", 0.6035, 0.304, 0.4498], ["O", 0.1783, 0.8985, 0.4781], ["O", 0.93, 0.9062, 0.3054], ["O", 0.1249, 0.3679, 0.3116], ["Er", 0.9092, 0.2324, 0.2859], ["H", 0.8523, 0.8389, 0.1824], ["H", 0.3618, 0.2265, 0.2214], ["H", 0.2497, 0.365, 0.1835], ["H", 0.124, 0.2616, 0.2189], ["H", 0.796, 0.5703, 0.8839], ["H", 0.1262, 0.3403, 0.9099], ["H", 0.3629, 0.726, 0.8922], ["H", 0.0968, 0.9896, 0.8966]]}, "structure_after_r2scan": {"lattice_angstrom": [[11.0, 0.0, 0.0], [-5.5, 9.526, 0.0], [0.0, 0.0, 26.361]], "sites_fractional": [["Mo", 0.1107, 0.6964, 0.0506], ["S", 0.7774, 0.363, 0.9913], ["S", 0.7772, 0.3638, 0.1099], ["Mo", 0.2776, 0.0302, 0.0504], ["S", 0.9448, 0.6968, 0.9911], ["S", 0.944, 0.6963, 0.1098], ["Mo", 0.1099, 0.1961, 0.0497], ["S", 0.7777, 0.8639, 0.9914], ["S", 0.7769, 0.8631, 0.109], ["Mo", 0.278, 0.5308, 0.0498], ["S", 0.9426, 0.1969, 0.9915], ["S", 0.9448, 0.197, 0.11], ["Mo", 0.4448, 0.8634, 0.0507], ["S", 0.1099, 0.5297, 0.9911], ["S", 0.1117, 0.5299, 0.1097], ["Mo", 0.4455, 0.3631, 0.0495], ["S", 0.1108, 0.0295, 0.9911], ["S", 0.1106, 0.0304, 0.1095], ["Mo", 0.6102, 0.6957, 0.0503], ["S", 0.2776, 0.3634, 0.9905], ["S", 0.2791, 0.3633, 0.1074], ["Mo", 0.7774, 0.0309, 0.0508], ["S", 0.4451, 0.6975, 0.991], ["S", 0.4439, 0.6959, 0.1097], ["Mo", 0.6107, 0.1965, 0.0505], ["S", 0.2776, 0.863, 0.9914], ["S", 0.2777, 0.8637, 0.1101], ["Mo", 0.7777, 0.5301, 0.0503], ["S", 0.4444, 0.1956, 0.9907], ["S", 0.4441, 0.1969, 0.1096], ["Mo", 0.9447, 0.8631, 0.0504], ["S", 0.6117, 0.5304, 0.9906], ["S", 0.6105, 0.5291, 0.1095], ["Mo", 0.9439, 0.3633, 0.0508], ["S", 0.6111, 0.03, 0.9913], ["S", 0.6109, 0.0306, 0.1101], ["O", 0.4061, 0.6808, 0.7757], ["Er", 0.7877, 0.4926, 0.7772], ["O", 0.5666, 0.9547, 0.7876], ["O", 0.5973, 0.0861, 0.6796], ["Er", 0.6889, 0.511, 0.3938], ["O", 0.93, 0.1228, 0.6749], ["Si", 0.4117, 0.8383, 0.7712], ["Si", 0.948, 0.9555, 0.3665], ["O", 0.349, 0.7343, 0.2936], ["O", 0.9301, 0.9944, 0.7729], ["O", 0.924, 0.4305, 0.3114], ["O", 0.0984, 0.9953, 0.3904], ["O", 0.9378, 0.2348, 0.7972], ["O", 0.6183, 0.7983, 0.3212], ["Er", 0.2695, 0.8877, 0.2709], ["Er", 0.6239, 0.3233, 0.2735], ["Er", 0.362, 0.4172, 0.2924], ["O", 0.8861, 0.4788, 0.5764], ["Si", 0.0387, 0.3917, 0.7744], ["O", 0.5688, 0.6022, 0.4309], ["O", 0.1335, 0.1841, 0.4635], ["O", 0.9505, 0.7543, 0.7645], ["O", 0.3612, 0.5187, 0.5697], ["O", 0.5676, 0.9023, 0.2381], ["O", 0.3036, 0.6325, 0.8723], ["Er", 0.1471, 0.2802, 0.3936], ["Er", 0.7559, 0.0824, 0.7515], ["O", 0.4414, 0.3114, 0.2402], ["O", 0.7991, 0.5376, 0.2529], ["O", 0.8132, 0.8401, 0.397], ["Er", 0.352, 0.8952, 0.4281], ["O", 0.6205, 0.5537, 0.5332], ["Si", 0.0731, 0.0998, 0.5152], ["O", 0.9754, 0.9203, 0.5075], ["Si", 0.0305, 0.8034, 0.4979], ["O", 0.0652, 0.4148, 0.4116], ["Si", 0.6114, 0.2017, 0.5016], ["O", 0.3799, 0.1341, 0.412], ["O", 0.366, 0.9653, 0.6209], ["Si", 0.003, 0.9731, 0.2512], ["Er", 0.7448, 0.7678, 0.4792], ["O", 0.5907, 0.7609, 0.5479], ["O", 0.5507, 0.5143, 0.745], ["O", 0.6001, 0.3935, 0.8203], ["O", 0.5624, 0.2501, 0.5518], ["Si", 0.918, 0.5715, 0.2965], ["Si", 0.848, 0.9504, 0.6682], ["O", 0.1311, 0.3407, 0.6215], ["Er", 0.1606, 0.5622, 0.3375], ["O", 0.3054, 0.5514, 0.4623], ["Si", 0.4598, 0.9374, 0.6591], ["O", 0.2145, 0.3652, 0.2213], ["O", 0.7534, 0.9767, 0.4697], ["O", 0.329, 0.2699, 0.7831], ["O", 0.7394, 0.2071, 0.2361], ["O", 0.7072, 0.2687, 0.748], ["O", 0.4816, 0.7845, 0.4159], ["Si", 0.4847, 0.421, 0.796], ["O", 0.1856, 0.4306, 0.8052], ["O", 0.6527, 0.361, 0.6648], ["O", 0.1492, 0.9783, 0.2428], ["O", 0.8667, 0.8388, 0.2208], ["O", 0.5278, 0.8491, 0.6312], ["O", 0.0683, 0.365, 0.7158], ["O", 0.708, 0.0721, 0.3145], ["O", 0.5635, 0.0582, 0.3995], ["O", 0.8828, 0.5905, 0.8521], ["O", 0.2756, 0.2136, 0.3397], ["O", 0.6876, 0.0324, 0.5614], ["Si", 0.2471, 0.5082, 0.6128], ["Si", 0.6233, 0.06, 0.2622], ["O", 0.9554, 0.8963, 0.6832], ["O", 0.5025, 0.6274, 0.2507], ["O", 0.2851, 0.8258, 0.8041], ["Er", 0.7213, 0.6848, 0.2863], ["O", 0.097, 0.9636, 0.8545], ["Si", 0.6478, 0.889, 0.5888], ["Si", 0.5031, 0.7623, 0.2761], ["Si", 0.334, 0.566, 0.822], ["O", 0.5784, 0.4909, 0.3226], ["Si", 0.1539, 0.5445, 0.4499], ["O", 0.1674, 0.0134, 0.7507], ["Er", 0.3288, 0.0368, 0.5515], ["O", 0.9389, 0.1007, 0.3632], ["O", 0.1912, 0.1161, 0.5548], ["O", 0.429, 0.1727, 0.7135], ["O", 0.2785, 0.9483, 0.3472], ["Si", 0.4308, 0.6172, 0.4183], ["Si", 0.9932, 0.9089, 0.7436], ["O", 0.5898, 0.596, 0.6268], ["O", 0.0536, 0.739, 0.5517], ["O", 0.9981, 0.1148, 0.2438], ["O", 0.9948, 0.5087, 0.78], ["Si", 0.2578, 0.0758, 0.3677], ["Si", 0.5308, 0.5963, 0.5701], ["Si", 0.5492, 0.1946, 0.4014], ["O", 0.4789, 0.0426, 0.4939], ["Si", 0.7987, 0.0948, 0.5134], ["O", 0.4332, 0.5015, 0.8353], ["Er", 0.0811, 0.7677, 0.8267], ["O", 0.892, 0.6882, 0.4672], ["O", 0.6227, 0.3021, 0.3561], ["Si", 0.0886, 0.2652, 0.6758], ["Si", 0.0411, 0.5825, 0.557], ["Si", 0.5975, 0.2293, 0.701], ["O", 0.1654, 0.5884, 0.5926], ["O", 0.7125, 0.8878, 0.7051], ["O", 0.0886, 0.1964, 0.896], ["O", 0.7916, 0.9023, 0.6112], ["O", 0.7676, 0.2195, 0.4972], ["O", 0.3473, 0.5226, 0.3687], ["O", 0.857, 0.6256, 0.343], ["O", 0.1924, 0.6776, 0.4121], ["O", 0.2057, 0.223, 0.6946], ["Er", 0.6882, 0.4481, 0.5916], ["Si", 0.2886, 0.1695, 0.7316], ["Er", 0.5245, 0.6598, 0.697], ["O", 0.0822, 0.6841, 0.2866], ["O", 0.3889, 0.8457, 0.7099], ["O", 0.4857, 0.0774, 0.2689], ["Er", 0.6835, 0.9535, 0.3839], ["O", 0.3274, 0.5683, 0.6651], ["O", 0.953, 0.1384, 0.5346], ["Er", 0.0956, 0.1598, 0.8204], ["O", 0.073, 0.5439, 0.5003], ["O", 0.619, 0.2992, 0.4511], ["O", 0.1948, 0.8944, 0.4807], ["O", 0.9359, 0.8992, 0.3078], ["O", 0.1374, 0.3647, 0.3142], ["Er", 0.9214, 0.2299, 0.2899], ["H", 0.8384, 0.8542, 0.1877], ["H", 0.3715, 0.228, 0.223], ["H", 0.2516, 0.3767, 0.1871], ["H", 0.1358, 0.2666, 0.2241], ["H", 0.8132, 0.5707, 0.8777], ["H", 0.081, 0.2738, 0.9084], ["H", 0.3605, 0.7327, 0.876], ["H", 0.0943, 0.9817, 0.8903]]}, "definitions": "The barrier for holes is the channel's valence edge less the insulator's, and that for electrons is the insulator's conduction edge less the channel's. By our own rule, the glass's valence edge passes over one filled level for every 20 anions, which in oxides usually puts it 0.2 to 0.7 eV under the highest, and with nitrogen can put it further. Its conduction edge passes over up to as many empty levels that are spread over fewer than ten atoms.", "run_times": ["r²SCAN and HSE06 on the channel in our DFT code, 2 runs (3 to 12 atoms): 8 to 30 s each on 16 vCPUs (AMD EPYC, Intel Xeon).", "melt, quench and vibrations of the glass with PET-MAD, 6 runs (112 atoms): 2,034 to 2,403 s each on 4 vCPUs (AMD EPYC).", "r²SCAN relaxation of the glass in our DFT code, 6 runs (112 atoms): 150 to 847 s each on 16 vCPUs (AMD EPYC, Intel Xeon).", "levels of the glass in our DFT code, once with HSE06 and twice with dielectric-dependent PBE0, 6 runs (112 atoms): 226 to 433 s each on 16 vCPUs (AMD EPYC).", "melt and quench of the film with PET-MAD, 16 runs (138 atoms): 1,962 to 2,757 s each on 4 vCPUs (AMD EPYC).", "relaxation of the sheet on the film with PET-MAD and D3, 16 runs (174 atoms): 314 to 803 s each on 4 vCPUs (AMD EPYC, Intel Xeon).", "r²SCAN+rVV10 relaxation of the stack in our DFT code, 16 runs (174 atoms): 73 to 427 s each on 16 vCPUs (AMD EPYC, Intel Xeon)."]}